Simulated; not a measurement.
{"film": "amorphous SrTiO₃", "guest": "Li", "charge": "+1", "method": "Plane-wave PAW DFT in our DFT code, at Γ, in fixed periodic cells with one added atom of the guest. Many starts were proposed by a learned potential, and r²SCAN found every structure here, with a cutoff of 330 eV, coarse grids and a held total spin. Energies are single points at those structures, with a free spin and the program's search for lower electronic states, in r²SCAN, r²SCAN+rVV10 and PBEsol at 570 eV, and in HSE06 and DD-PBE0 at 510 eV. (The cutoffs are smooth, and the program's warnings quote their upper ends, 10% higher.) Another method may prefer another site, spin or path than r²SCAN's. DD-PBE0 is PBE0 with 1/ε∞ of exact exchange, here 0.26. A full shell with a wide gap was tested for a magnetic state only in r²SCAN. There is no spin–orbit coupling, and no thermal or zero-point term. A cell's highest filled and lowest empty Kohn–Sham levels are given where they lie at the guest, shifted for its images, which can put them outside the gap.", "cells": "The film is modelled by 6 periodic cells, with no surface, which were chosen from 8 for a low energy and a wide gap. First the learned potential PET-MAD-S 1.6 quenched them from the melt at a median rate of about 60 K/ps, with springs to keep hot anions from pairing. r²SCAN, in an earlier build of our DFT code, then aged each by keeping whichever of over 100 local disturbances lowered it, and r²SCAN+rVV10 relaxed it to zero stress. This record uses 2 of them.", "check_against_measurements": "This film and charge haven't been checked. In the method's main check, which it missed, singly charged ions' barriers in SiO₂ and As₂Se₃ were about a quarter too low. Six looser comparisons were from 56% too low to 31% too high, and four disputed or doubtful measurements were missed by factors of 2 to 9.", "known_errors": "Cells' barriers scatter by a median 21% of their mean. A missed chain leaves a barrier too high, and a missed site too low. Searched twice as hard from another seed, 11 barriers under 2.8 eV moved by a mean of 7% (37% at worst). Higher ones are usually too high: 11 moved by a mean of 12% (39% at worst), mostly downwards. The RPA, at r²SCAN's structures, differed from 113 full shells' barriers by a mean of 4%, and VASP's r²SCAN from 14 barriers by 1%. In cells four times as large, 9 barriers at charge +1 moved by a mean of 1.4%, and 3 other saddles weren't found again. Real films have rarer and deeper traps, and other defects, than a few small cells do.", "film_alone": {"atoms_in_a_cell": {"O": 63, "Sr": 21, "Ti": 21}, "density_g_per_cm3": 4.22, "r²SCAN_permittivity_at_Γ_as_a_median_of_three_cells": {"static": 15.32, "optical": 3.8}, "gap_at_Γ_eV": {"r²SCAN": 3.57, "r²SCAN+rVV10": 3.56, "PBEsol": 3.17, "HSE06": 4.8, "DD-PBE0": 5.67}}, "definitions": "A cell's barrier is the highest top on the lowest chain of hops found that takes the guest from its lowest site to a site at least 10 Å away, and counts from the lowest site. The search, in r²SCAN, pulled the guest from the low sites in many directions, ran elastic bands between some of them, converged the saddles that mattered, and relaxed to both sides of each. The other methods were run only at the first site and r²SCAN's one or two highest tops, so they can miss their own highest. It's that atom's own barrier, with no field and no other defect. The charge is the whole cell's, and the barrier has no correction for its images. The film's strain energy is that of its atoms as they stand, with the guest taken away, over the untouched film. Its lasting change compares the last site with the first, each emptied and relaxed. Two of the film's atoms count as bonded up to 0.33 Å over their covalent radii's sum, unless both are Si, Ge, B or P and they share two or more N, O or C neighbours. A bond is listed as broken or made only if their distance also changes by over 0.5 Å, and a metal's contacts with metals, Si or Ge aren't listed.", "this_charge's_mean_energy_over_the_stablest_at_mid-gap_eV": {"r²SCAN": 0.0, "HSE06": 0.0}, "mean_barrier_eV": {"r²SCAN": 1.45, "r²SCAN+rVV10": 1.45, "PBEsol": 1.33, "HSE06": 1.43, "DD-PBE0": 1.43}, "methods_spread_percent_of_r²SCAN's": 8, "methods_agree_on_the_cells'_order": true, "rates": {"about": "log₁₀ of the rate a second of such a move, from each method's mean barrier, with an assumed prefactor of 10¹³ a second, no field, and the film and the charge unchanged. An error of 0.2 eV is 1.5 powers of ten at 400 °C.", "100 °C": {"r²SCAN": -6.6, "r²SCAN+rVV10": -6.6, "PBEsol": -5.0, "HSE06": -6.3, "DD-PBE0": -6.3, "r²SCAN's_slowest_and_fastest_cells": [-8.2, -4.9]}, "400 °C": {"r²SCAN": 2.1, "r²SCAN+rVV10": 2.1, "PBEsol": 3.0, "HSE06": 2.3, "DD-PBE0": 2.3, "r²SCAN's_slowest_and_fastest_cells": [1.2, 3.1]}}, "by_cell": {"cell 1": {"search": "243 pulls and 11 bands met 75 sites and 27 converged saddles, in 8,656 force calls, of which the last 3,896 gained little or nothing.", "barrier_eV": {"r²SCAN": 1.33, "r²SCAN+rVV10": 1.34, "PBEsol": 1.24, "HSE06": 1.29, "DD-PBE0": 1.3, "RPA on r²SCAN's orbitals, at Γ only, with a screening cutoff of 400 eV": 1.35}, "r²SCAN": {"lowest_site": {"film's_bonds_changed": {"broken": {"Sr–O": 1}, "made": {"Sr–O": 1}}, "neighbours_Å": "O 1.85, O 2.00, O 2.04, O 2.11, Sr 2.85", "guest's_Bader_charge_e": 0.89, "cell's_moment_μB": 0, "film's_strain_energy_eV": 1.27, "atoms_within_3.6_Å_of_the_guest_xyz": "O 1.15 -0.84 1.19; O 0.49 1.56 -1.16; O -0.59 -1.36 -1.40; O -1.13 0.57 1.69; Ti 0.19 -0.43 2.67; Sr -1.69 2.28 0.19; Ti -2.03 -0.50 -2.13; Sr 1.08 -0.32 -2.89; Sr 1.53 -2.78 -0.22; O -2.99 0.53 -1.00; Ti 2.04 2.54 -0.73; O 1.70 2.91 0.96"}, "highest_top": {"distance_from_the_lowest_site_Å": 8.7, "film's_bonds_changed_since_then": {"broken": {"Sr–O": 2}, "made": {"Sr–O": 2}}, "neighbours_Å": "O 1.78, O 1.83, O 1.84, Sr 2.62, Sr 2.80", "guest's_Bader_charge_e": 0.87, "cell's_moment_μB": 0, "film's_strain_energy_eV": 1.22, "atoms_within_3.6_Å_of_the_guest_xyz": "O -1.28 -1.24 -0.08; O 0.18 1.82 0.13; O 1.71 -0.50 0.48; Ti 1.88 1.28 0.60; Sr -2.36 1.11 -0.29; Sr 0.52 -1.91 -1.98; Sr -0.17 -2.29 1.74; O -1.17 0.73 -2.56; O 1.15 1.46 2.49; O 2.55 1.88 -1.03; O -1.53 1.55 2.75; Sr 0.45 2.85 -2.07; Ti -2.61 -2.37 -0.71"}, "hops": [{"top_eV": 0.78, "neighbours_at_the_top_Å": "O 1.86, O 2.01, O 2.41, Sr 2.90, Sr 2.99", "next_site_eV": 0.44, "neighbours_there_Å": "O 1.92, O 1.99, O 2.02, O 2.17", "guest_moves_Å": 3.4, "film's_largest_move_Å": 0.8, "lesser_sites_passed": 1}, {"top_eV": 1.15, "top_is": "a site with next to no barrier beside it", "neighbours_at_the_top_Å": "O 1.87, O 1.93, Sr 3.20, Sr 3.24", "next_site_eV": 0.54, "neighbours_there_Å": "O 1.86, O 2.00, O 2.12, O 2.41, Sr 2.94", "guest_moves_Å": 6.7, "film's_largest_move_Å": 1.3, "lesser_sites_passed": 5}, {"top_eV": 0.95, "neighbours_at_the_top_Å": "O 1.85, O 1.93, O 2.47", "next_site_eV": 0.6, "neighbours_there_Å": "O 1.89, O 2.00, O 2.15, O 2.30", "guest_moves_Å": 1.9, "film's_largest_move_Å": 1.7, "lesser_sites_passed": 1}, {"top_eV": 0.84, "neighbours_at_the_top_Å": "O 1.80, O 1.85, O 2.48", "next_site_eV": 0.31, "neighbours_there_Å": "O 1.90, O 1.92, O 1.98", "guest_moves_Å": 2.2, "film's_largest_move_Å": 0.5, "lesser_sites_passed": 1}, {"top_eV": 0.92, "neighbours_at_the_top_Å": "O 1.82, O 1.93", "next_site_eV": 0.55, "neighbours_there_Å": "O 1.94, O 1.99, O 2.04, O 2.18, Sr 2.69", "guest_moves_Å": 2.5, "film's_largest_move_Å": 1.8, "lesser_sites_passed": 1}, {"top_eV": 1.33, "neighbours_at_the_top_Å": "O 1.78, O 1.83, O 1.84, Sr 2.62, Sr 2.80", "next_site_eV": 1.04, "neighbours_there_Å": "O 1.89, O 1.90, O 2.03, O 2.14, Sr 2.63, Sr 2.74", "guest_moves_Å": 5.3, "film's_largest_move_Å": 0.9, "lesser_sites_passed": 2}], "film's_bonds_changed_at_the_end": {"made": {"Sr–O": 1}}, "lasting_change_in_the_film_eV": 0.0}}, "cell 2": {"search": "175 pulls and 17 bands met 53 sites and 11 converged saddles, in 4,824 force calls, of which the last 3,828 gained little or nothing.", "barrier_eV": {"r²SCAN": 1.57, "r²SCAN+rVV10": 1.57, "PBEsol": 1.43, "HSE06": 1.57, "DD-PBE0": 1.57}, "r²SCAN": {"lowest_site": {"film's_bonds_changed": "none", "neighbours_Å": "O 1.84, O 1.95, O 2.01, O 2.28, O 2.39", "guest's_Bader_charge_e": 0.89, "cell's_moment_μB": 0, "film's_strain_energy_eV": 0.78, "atoms_within_3.6_Å_of_the_guest_xyz": "O 0.44 -1.32 -1.21; O -1.37 -0.92 1.04; O 1.45 -0.35 1.35; O 0.55 1.38 -1.73; O -0.68 1.50 1.73; Ti 0.05 -0.63 2.51; Ti 0.97 -0.25 -2.57; Ti -2.34 0.63 1.68; Sr -0.51 3.23 0.03; O -2.97 1.48 0.08; Sr 3.46 0.02 -0.16; Sr -1.24 -3.32 0.55"}, "highest_top": {"distance_from_the_lowest_site_Å": 6.0, "film's_bonds_changed_since_then": {"broken": {"Sr–O": 1}, "made": {"Sr–O": 1}}, "neighbours_Å": "O 1.87, O 1.93, O 2.21, O 2.52, Sr 2.73", "guest's_Bader_charge_e": 0.9, "cell's_moment_μB": 0, "film's_strain_energy_eV": 1.56, "atoms_within_3.6_Å_of_the_guest_xyz": "O -1.02 0.66 -1.42; O -0.50 -1.07 1.52; O 1.66 1.37 -0.49; O 0.50 -2.32 -0.82; Sr 1.86 -0.59 -1.91; Sr -2.71 -0.34 1.01; O -2.26 2.17 0.66; Sr 1.35 2.15 1.97; Ti -2.22 2.09 -1.20; Ti -0.19 -0.56 3.24; O 1.69 -0.58 2.80; Ti -0.98 -3.25 -0.29; O -2.57 -2.37 -0.39"}, "hops": [{"top_eV": 1.21, "neighbours_at_the_top_Å": "O 1.88, O 1.91, O 2.19, O 2.31, Sr 2.84", "next_site_eV": 0.96, "neighbours_there_Å": "O 1.83, O 1.90, O 1.95, O 2.23, Ti 2.40", "guest_moves_Å": 4.6, "film's_largest_move_Å": 0.5, "lesser_sites_passed": 2}, {"top_eV": 1.57, "neighbours_at_the_top_Å": "O 1.87, O 1.93, O 2.21, O 2.52, Sr 2.73", "next_site_eV": 0.29, "neighbours_there_Å": "O 1.84, O 1.87, O 1.92, O 2.16", "guest_moves_Å": 3.8, "film's_largest_move_Å": 0.4, "lesser_sites_passed": 1}, {"top_eV": 0.67, "neighbours_at_the_top_Å": "O 1.75, O 1.78", "next_site_eV": 0.22, "neighbours_there_Å": "O 1.92, O 1.96, O 2.18, O 2.30, O 2.49", "guest_moves_Å": 2.0, "film's_largest_move_Å": 0.3}], "film's_bonds_changed_at_the_end": "none", "lasting_change_in_the_film_eV": 0.0}}}, "run_times": ["further relaxations at one charge, in r²SCAN at the searches' cutoff, in our DFT code, 2 runs (106 atoms): 1,055 to 1,371 s each on 8 vCPUs (AMD EPYC).", "a stretch of the search for hops, in r²SCAN at the searches' cutoff, in our DFT code, 4 runs (106 atoms): 3,735 to 7,482 s each on 16 vCPUs (Intel Xeon, Intel Xeon 6975P-C).", "single points in r²SCAN, with the search for lower states, in our DFT code, 5 runs (105 to 106 atoms): 243 to 1,321 s each on 8 vCPUs (AMD EPYC, AMD EPYC 9755, Intel Xeon).", "single points in r²SCAN, then r²SCAN+rVV10, then PBEsol, with the search for lower states, in our DFT code, 5 runs (106 atoms): 103 to 460 s each on 8 vCPUs (AMD EPYC, Intel Xeon).", "single points in HSE06, then DD-PBE0, with the search for lower states, in our DFT code, 5 runs (106 atoms): 16 to 34 s each on one H100.", "relaxations of the film with the guest taken out, in r²SCAN at the searches' cutoff, in our DFT code, 2 runs (105 atoms): 177 to 315 s each on 4 vCPUs (AMD EPYC).", "single point with r²SCAN, then the RPA, in our DFT code, 3 runs (106 atoms): 48 to 55 s each on one H100.", "bands that could complete a lower chain, in r²SCAN at the searches' cutoff, in our DFT code (106 atoms): 29 s on one H100."]}